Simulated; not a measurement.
{"formula": "V2O5", "space_group": "P2_1/c", "property": "Seebeck coefficient against doping and temperature", "of": {"carriers": "holes"}, "method": {"name": "Boltzmann equation at a constant relaxation time, on r²SCAN's bands with spin–orbit coupling and without rVV10", "program": "The DFT code and BoltzTraP2 26.3.1", "known_error": "In our only tests with gaps over 1 eV in r²SCAN, on three oxides and TiCoSb, whose gaps reach 2.2 eV, it fell short of all 14 measured coefficients, typically by a third."}, "notes": ["BoltzTraP2 interpolated the bands from 249 k-points that symmetry leaves distinct, and misses further points near the edges by about 1 meV.", "Each mass is that of one parabolic band with as many holes and the same conductivity or Seebeck coefficient.", "The values without an axis are for grains of all orientations side by side. In so low a symmetry the axes are the conductivity's principal ones, which are found anew at each doping and temperature.", "While one sign of carrier conducts, the coefficient depends on how the relaxation time changes with energy, and not on its length. The second set of values has scattering in proportion to the density of states, which in doped crystals missed measurements by more, nearly always falling short, and sometimes had the wrong sign.", "Doping only moves the Fermi level in the static crystal's bands, which is crude at 10²¹ per cm³. Phonon drag and polarons are left out, and whether the crystal can be so doped or so heated isn't calculated.", "The remaining notes are on the crystal's structure and ground state.", "In our tests on thirteen oxides of pentavalent V, the gap in r²SCAN was from 13% narrower than the measured one to 30% wider, and more often wider."], "caution": "Some of these results are doubtful; see the notes after them.", "values": {"net_doping_per_cm3": [1e+18, 1e+19, 1e+20, 1e+21], "seebeck_coefficient_microvolt_per_K": {"300 K": [783, 585, 387, 193], "600 K": [845, 647, 448, 250], "900 K": [871, 673, 474, 276]}, "seebeck_coefficient_with_scattering_by_density_of_states_microvolt_per_K": {"300 K": [739, 541, 344, 159], "600 K": [831, 633, 435, 241], "900 K": [871, 673, 475, 278]}, "seebeck_coefficient_by_axis_microvolt_per_K": {"best conducting": {"300 K": [783, 585, 387, 192], "600 K": [843, 644, 446, 248], "900 K": [866, 668, 469, 270]}, "second": {"300 K": [781, 582, 385, 196], "600 K": [848, 650, 452, 254], "900 K": [875, 677, 479, 280]}, "third": {"300 K": [785, 587, 389, 196], "600 K": [850, 652, 453, 256], "900 K": [888, 690, 491, 294]}}, "conductivity_over_relaxation_time_1e18_per_ohm_m_s": {"300 K": [0.0054, 0.054, 0.53, 4.9], "600 K": [0.0038, 0.038, 0.38, 3.6], "900 K": [0.0031, 0.031, 0.31, 3.0]}, "conductivity_over_relaxation_time_by_axis_1e18_per_ohm_m_s": {"best conducting": {"300 K": [0.011, 0.11, 1.1, 9.9], "600 K": [0.0076, 0.076, 0.76, 7.2], "900 K": [0.006, 0.06, 0.6, 5.8]}, "second": {"300 K": [0.0028, 0.028, 0.28, 2.5], "600 K": [0.002, 0.02, 0.2, 1.9], "900 K": [0.0017, 0.017, 0.17, 1.6]}, "third": {"300 K": [0.0025, 0.025, 0.25, 2.3], "600 K": [0.0018, 0.018, 0.18, 1.8], "900 K": [0.0015, 0.015, 0.15, 1.5]}}, "fermi_level_below_the_valence_band_top_eV": {"300 K": [-0.18, -0.12, -0.06, 0.01], "600 K": [-0.41, -0.29, -0.17, -0.05], "900 K": [-0.66, -0.48, -0.3, -0.12]}, "conductivity_mass_in_electron_masses": {"300 K": [5.2, 5.3, 5.3, 5.8], "600 K": [7.4, 7.4, 7.4, 7.7], "900 K": [9.2, 9.2, 9.2, 9.5]}, "seebeck_mass_in_electron_masses": {"300 K": [9.4, 9.4, 9.4, 9.0], "600 K": [7.6, 7.6, 7.6, 7.3], "900 K": [6.2, 6.2, 6.2, 6.0]}, "highest_power_factor_over_relaxation_time_1e10_W_per_m_K2_s": {"300 K": 18, "600 K": 23, "900 K": 22}, "doping_at_that_power_factor_per_cm3": {"300 K": 1e+21, "600 K": 1e+21, "900 K": 1e+21}, "seebeck_coefficient_at_that_power_factor_microvolt_per_K": {"300 K": 193, "600 K": 250, "900 K": 276}, "gap_of_these_bands_eV": 2.45}, "structure": {"cell": {"a": 5.078, "b": 5.363, "c": 7.907, "beta": 114.57}, "sites": [["V", "4e", 0.2901, 0.0352, 0.219], ["O", "2a", 0, 0, 0], ["O", "4e", 0.1864, 0.5587, 0.8712], ["O", "4e", 0.4305, 0.1573, 0.7801]], "relaxed_in": "r²SCAN+rVV10", "starting_structure": "a calculated one from the Alexandria database"}, "ground_state": {"method": "r²SCAN+rVV10", "program": "dft", "energy_above_hull_meV_per_atom": 63, "magnetic_order": "none"}, "notes_on_the_results": {"notes": ["The holes are so heavy that they may hop rather than move in bands, which the calculation assumes.", "The bands have a gap of 2.45 eV, against a gap of 2.45 eV without spin–orbit coupling.", "Within 0.3 eV of their top, the valence bands have maxima at Γ (one valley), at the zone-boundary point k = (0.5, 0, 0) (one valley), at Γ (one valley, 0.07 eV lower) and at a point near k = (0.17, 0, 0.03) (one valley, 0.24 eV lower). Here k is in the reciprocal axes of the conventional cell. Valleys with a barrier of under 15 meV between them count as one.", "The highest power factor is sought among the dopings of 10¹⁷ to 10²¹ per cm³ that give the coefficient the carriers' own sign, and leave the Fermi level within 0.5 eV of the gap. At 300, 600 and 900 K it is still rising at one of those limits.", "The remaining notes are on the crystal's structure and ground state.", "The crystal lies 63 meV per atom above another structure of this formula, one from our own calculations in space group P4/n.", "Another structure of this formula, a measured one (COD 2020756) in space group Pmmn, lies 49 meV per atom below the crystal."]}, "run_times": {"this_property": ["r²SCAN single point, 2 runs (14 atoms): 7 s (48 k-points) and 15 s (200 k-points) on 4 vCPUs (AMD EPYC).", "r²SCAN single point with band energies (14 atoms, 48 k-points, bands at 120 k-points): 6 s on 16 vCPUs (AMD EPYC).", "r²SCAN single point with band energies (14 atoms, 48 k-points, bands at 20 k-points): 8 s on 4 vCPUs (AMD EPYC).", "r²SCAN+SOC single point with band energies, 3 runs (14 atoms, 48 k-points): from 27 s (bands at 32 k-points) to 98 s (bands at 186 k-points) on 16 vCPUs, summing to 2.6 min.", "BoltzTraP2, band interpolation and Boltzmann transport (14 atoms, 13 bands, 249 irreducible k-points): 7 s on 4 vCPUs (AMD EPYC).", "BoltzTraP2, band interpolation and search for valleys (14 atoms, 13 bands, 249 irreducible k-points): 3 s on 4 vCPUs (AMD EPYC).", "Together these used 46 vCPU-minutes."]}}